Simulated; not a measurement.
{"formula": "BaSrAl2Ge2", "space_group": "P-3m1", "property": "phonon-limited electrical resistivity", "method": {"name": "Harmonic phonons and their coupling to the electrons by linear response in r²SCAN, without spin–orbit coupling, and then the Boltzmann equation, whose result our own script scales to the converged plasma energy", "program": "dft", "known_error": "In our tests it gave 0.35 to 1.6 times the measured resistivities of 37 compounds, and typically 0.85 times."}, "notes": ["Ba and Sr are ordered here on sites with like surroundings, over which a real sample may mix them at random. The resistivity is the ordered model's. Scattering by disorder is left out, and can far outweigh the phonons', so the disordered alloy's may be many times higher.", "The mesh of phonons stands for a supercell 13 Å wide. The electrons' smearing of 0.4 eV, with which the phonons were calculated, can hide a weak charge-density wave. For the sums over the Fermi surface, the phonons and their coupling were interpolated onto a much denser mesh.", "The resistivity that is given without an axis is the inverse of the conductivity's mean over directions, the mean free path is a mean too, and the plasma energy a root mean square.", "In our tests on 20 superconductors, λ in r²SCAN was typically 1.5 times the value inferred from experiment."], "caution": "Some of these results are doubtful; see the notes after them.", "structure": {"cell": {"a": 4.305, "c": 10.084}, "sites": [["Ba", "1a", 0, 0, 0], ["Sr", "1b", 0, 0, 0.5], ["Al", "2d", "1/3", "2/3", 0.2514], ["Ge", "2d", "1/3", "2/3", 0.7286]], "relaxed_in": "r²SCAN", "starting_structure": "a calculated one from the Alexandria database"}, "values": {"resistivity_300K_microohm_cm": 120, "resistivity_by_axis_300K_microohm_cm": {"a": 93, "c": 260}, "resistivity_rise_300K_percent_per_K": 0.34, "resistivity_77K_microohm_cm": 26, "resistivity_of_8nm_wire_along_best_of_three_axes_300K_microohm_cm": 110, "current_weighted_mean_free_path_300K_nm": 1.9, "drude_lifetime_300K_fs": 3.3, "electronic_thermal_conductivity_by_wiedemann_franz_300K_W_per_m_K": 6.2, "plasma_energy_eV": 3.5, "plasma_energy_by_axis_eV": {"a": 3.9, "c": 2.7}, "root_mean_square_fermi_speed_1e6_m_per_s": 0.55, "states_of_both_spins_at_fermi_level_per_eV_per_atom": 0.42, "electron_phonon_coupling_lambda": 1.33, "transport_electron_phonon_coupling": 1.31, "phonon_energy_below_which_half_of_the_transport_coupling_lies_meV": 6.3, "phonon_energy_below_which_half_of_the_resistivity_at_77K_lies_meV": 6.0}, "ground_state": {"method": "r²SCAN", "program": "dft", "energy_above_hull_meV_per_atom": 3, "magnetic_order": "none"}, "notes_on_the_results": {"notes": ["In μΩ cm, the resistivity is 1207 times the transport coupling, λ_tr, over the square of the plasma energy in eV, times 0.99 for how fully 300 K excites the phonons, and times 0.95 for the rest: the current favours the states that scatter least, and the bands change within kT of the Fermi level. The rise with temperature and the value at 77 K are by Ziman's formula, which at 77 K lay 10 to 80% above the full Boltzmann equation in our tests.", "The mean free path is so short that a real crystal's resistivity would begin to saturate, below the value given. The wire is a square one along a, the best of three directions at right angles, whose walls scatter every electron diffusely. Wires in other directions may differ: in our two tests on cubic metals, they gave up to 7% more in NiAl, and about twice as much in ReO₃.", "The mean free path isn't scaled to the converged plasma energy, and its convergence with the mesh for the Fermi surface wasn't checked. With an eighth of the points on the mesh for the Fermi surface, the resistivity comes out within 1%, and changes by up to 3% along single directions, and the wire's differs by under 1%. The full mesh's density of states is within 3% of the converged one. The phonons' own mesh wasn't refined. The phonons were calculated directly at none of the wavevectors that would double the primitive cell, so an instability there could be missed.", "Its λ is over 1.3, and one so large is often overstated. In our test, three compounds with one got about two to four times the λ that measurements give. The resistivity rises with λ."]}, "run_times": {"this_property": ["r²SCAN single point, 2 runs (6 atoms): 4 s (81 k-points) and 9 s (576 k-points) on 4 vCPUs (AMD EPYC).", "r²SCAN relaxation (6 atoms, 243 k-points, 2 steps): 6 s on 4 vCPUs (AMD EPYC).", "r²SCAN DFPT electron–phonon coupling with its ground state, Boltzmann resistivity and Eliashberg equations (6 atoms, 243 k-points, 9-point q-mesh, 4,608-point fine k- and q-mesh): 34 min on 16 vCPUs (Intel Xeon).", "Together these used 9.1 vCPU-hours."]}}